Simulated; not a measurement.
{"formula": "Mn2Fe5", "space_group": "P-1", "property": "relaxed structure and formation energy", "method": {"name": "r²SCAN", "program": "dft", "known_error": "On magnetic metals in our tests, it missed measured formation enthalpies by 0.08 eV per atom and volumes by 2% on average. Its competing phases and elements may have used any of our builds. Put on one zero, their energies agreed within 0.13 meV per atom in nine of ten, but about one magnetic run in fifty ended in another state."}, "notes": ["A learned potential took the relaxation's first steps, and DFT finished it. No distortion of lower symmetry was looked for, except any that an order of spins or orbitals brings, so the crystal may be unstable against one.", "The hull is built from a list of measured and predicted phases of these elements, in the same method. Most of those were relaxed by a learned potential and then loosely by DFT, which in a few left the potential's cell as it was.", "In our tests the cohesive energies of 22 transition metals missed by 0.4 eV per atom on average, and a compound carries its elements' errors in proportion.", "The states at the Fermi level are averaged over about 0.1 eV.", "A label such as Mn1 counts that element's sites, in the structure's order.", "The formation energy is relative to antiferromagnetic δ-Mn (lower in r²SCAN than its usual form) and ferromagnetic bcc Fe.", "Our list of phases has no other structure of this formula, so none was compared.", "r²SCAN puts the magnetic metals Cr, Fe and Co too low in energy beside many of their compounds, so one that has been made can seem unstable, most of all where that element is among its competing phases. In our tests, the formation energies of CoSb, Co₂P, Zr₂Co, HfCo₂, FeGe, FeSi and Cr₃Si lay about 0.1 to 0.2 eV per atom above measured ones, but those of Pt's alloys with Cr or Fe (CrPt₃, FePt, FePt₃ and Fe₃Pt) lay about as far below.", "r²SCAN can give a metal moments that are too large, or that the real one lacks, and can choose the wrong order."], "structure": {"cell": {"a": 4.758, "b": 6.108, "c": 6.366, "alpha": 89.97, "beta": 97.79, "gamma": 108.83}, "sites": [["Mn", "2i", 0.0047, 0.2529, 0.0025], ["Mn", "2i", 0.2876, 0.3182, 0.418], ["Fe", "2i", 0.1563, 0.5385, 0.7091], ["Fe", "2i", 0.1512, 0.0394, 0.7113], ["Fe", "2i", 0.2734, 0.8226, 0.425], ["Fe", "2i", 0.4427, 0.1034, 0.1412], ["Fe", "2i", 0.4465, 0.6202, 0.1423]], "relaxed_in": "r²SCAN", "before_relaxation": {"source": "a calculated one from the Alexandria database", "space_group": "P-1", "cell": {"a": 4.689, "b": 5.644, "c": 6.298, "alpha": 90.05, "beta": 98.04, "gamma": 107.59}, "sites": [["Mn", "2i", 0.0021, 0.2505, 0.0018], ["Mn", "2i", 0.294, 0.3274, 0.4283], ["Fe", "2i", 0.1412, 0.5349, 0.7139], ["Fe", "2i", 0.142, 0.0363, 0.7129], ["Fe", "2i", 0.2864, 0.8217, 0.4294], ["Fe", "2i", 0.4263, 0.1066, 0.1422], ["Fe", "2i", 0.4267, 0.6076, 0.1415]]}}, "values": {"formation_energy_eV_per_atom": 0.112, "energy_above_hull_meV_per_atom": 112, "cohesive_energy_eV_per_atom": 4.14, "band_gap_eV": 0.0, "states_at_fermi_level_per_eV_per_atom": 0.72, "unenhanced_sommerfeld_coefficient_mJ_per_K2_per_mol_of_atoms": 1.7, "density_g_per_cm3": 7.46, "volume_Å3_per_atom": 12.38, "magnetic_order": "ferrimagnetic", "kind_of_order_is_decided_in_this_method": true, "net_moment_μB_per_formula_unit": 12.85, "dimensions_of_bonding": 3, "is_polar": false, "nearest_neighbours_Å": {"Fe–Fe": 2.41, "Mn–Fe": 2.52}, "neighbours": {"Mn1": "11 Fe at 2.56 to 2.83 Å and 3 Mn (1 at 2.77, 1 at 3.03 and 1 at 3.08 Å)", "Mn2": "11 Fe at 2.52 to 3.01 Å and 2 Mn at 2.58 and 2.77 Å", "Fe1": "9 Fe at 2.47 to 3.07 Å and 5 Mn (1 at 2.55, 3 at 2.57 and 1 at 2.74 Å)", "Fe2": "10 Fe (4 at 2.41 to 2.49 and 6 at 2.84 to 3.07 Å) and 4 Mn (2 at 2.53 and 2 at 2.56 Å)", "Fe3": "9 Fe at 2.48 to 2.87 Å and 4 Mn at 2.59 to 3.01 Å", "Fe4": "9 Fe (5 at 2.42 to 2.52 and 4 at 2.86 to 2.96 Å) and 4 Mn at 2.52 to 2.80 Å", "Fe5": "8 Fe (5 at 2.41 to 2.55 and 3 at 2.88 to 3.00 Å) and 5 Mn at 2.55 to 2.88 Å"}, "lowest_mixture_of_other_formulas": [{"formula": "Fe", "share_of_atoms": 0.714}, {"formula": "Mn", "share_of_atoms": 0.286}], "energy_above_that_mixture_meV_per_atom": 112}, "run_times": {"relaxation_and_ground_state": ["The learned potential PET-OMat, first guess at the structure, which DFT may not use (14 atoms): 9 s on 4 vCPUs (AMD EPYC).", "r²SCAN single point, 73 runs: from 22 s (14 atoms, 315 k-points, light settings) to 9.7 min (28 atoms, 168 k-points, spin-polarised, light settings) on 4 vCPUs, summing to 2.7 h.", "r²SCAN single point, 59 runs (spin-polarised): from 15 s (14 atoms, 315 k-points, light settings) to 1.7 min (14 atoms, 240 k-points, light settings) on 16 vCPUs, summing to 45 min.", "r²SCAN single point, 13 runs (spin-polarised, light settings): from 3 s (14 atoms, 240 k-points) to 6 s (14 atoms, 315 k-points) on one H100 GPU, summing to 53 s.", "r²SCAN relaxation, 11 runs (spin-polarised): from 30 s (14 atoms, 240 k-points, 4 steps) to 3.0 min (14 atoms, 576 k-points, 9 steps) on 16 vCPUs, summing to 17 min.", "r²SCAN relaxation, 9 runs (spin-polarised): from 4 s (14 atoms, 210 k-points, 4 steps) to 10 s (14 atoms, 240 k-points, 7 steps) on one H100 GPU, summing to 56 s.", "r²SCAN single point, with its SCF unconverged (28 atoms, 168 k-points, spin-polarised, light settings): 4.2 min on 16 vCPUs (AMD EPYC).", "r²SCAN single point, with its SCF unconverged (14 atoms, 315 k-points, spin-polarised, light settings): 8.4 min on 4 vCPUs (AMD EPYC 9R05).", "r²SCAN single point (28 atoms, 168 k-points, spin-polarised, light settings): 4.5 min on 32 vCPUs (AMD EPYC).", "r²SCAN single point (14 atoms, 315 k-points, spin-polarised, light settings): 2.3 min on one H100 GPU.", "r²SCAN single point with band energies (14 atoms, 540 k-points, bands at 222 k-points, spin-polarised): 56 s on 16 vCPUs (AMD EPYC).", "r²SCAN single point with band energies, 2 runs (14 atoms, 540 k-points, bands at 221 k-points, spin-polarised): 5 s each on one H100 GPU.", "Together these used 32 vCPU-hours and 4.3 min of an H100."]}}